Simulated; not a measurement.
{"formula": "B2CS", "space_group": "I-42d", "property": "Pockels effect", "method": {"name": "r²SCAN perturbation theory for χ⁽²⁾, the Raman tensors, the Born charges and the vibrations at Γ, in a clamped cell at 0 K and at low optical frequency", "program": "The DFT code, with our own scripts for combining those by Veithen, Gonze and Ghosez's formula", "known_error": "In our tests on ten bulk crystals with gaps over 1.5 eV in r²SCAN, a main entry was typically 16% from the measured one and 0.6 to 1.3 times it, but three or four times off against films of AlN and GaN, and other entries were rougher."}, "notes": ["r is in Voigt's notation, with x, y and z along a, b and c. Symmetry gives the entries that aren't listed, and all change sign in the inverted crystal.", "Each largest value is over all polarisations of the light and directions of the field. The field's sense, which isn't given, is the one that makes r positive, and its parts' signs follow that.", "A field E changes the refractive index n by −n³rE/2.", "A direction in square brackets is a lattice vector's.", "The remaining notes are on the crystal's structure and ground state.", "The gap in r²SCAN is typically 20 to 30% too narrow, by our tests."], "structure": {"cell": {"a": 4.149, "c": 8.201}, "sites": [["B", "8d", 0.1853, 0.25, 0.125], ["C", "4a", 0, 0, 0], ["S", "4b", 0, 0, 0.5]], "relaxed_in": "r²SCAN", "starting_structure": "a calculated one from the Alexandria database"}, "values": {"largest_r_pm_per_V": 0.22, "largest_n3r_pm_per_V": 4.61, "largest_n3r_over_the_permittivity_along_the_field_pm_per_V": 0.56, "of_the_largest_r": {"light_polarised": "along [110]", "field": "along c", "electrons_part_pm_per_V": -0.44, "ions_part_pm_per_V": 0.66, "clamped_permittivity_along_the_field": 8.17, "vibrations_that_give_most": [{"frequency_cm-1": 1012, "part_pm_per_V": 0.35, "kinetic_energy": "50% on C and 50% on B"}, {"frequency_cm-1": 740, "part_pm_per_V": 0.3, "kinetic_energy": "95% on B"}]}, "r_pm_per_V": {"r63": -0.22, "r41": -0.12}, "electrons_parts_pm_per_V": {"r63": 0.44, "r41": 0.48}, "ions_parts_pm_per_V": {"r63": -0.66, "r41": -0.61}, "refractive_indices_for_light_polarised": {"across c": 2.765, "along c": 2.647}}, "ground_state": {"method": "r²SCAN", "program": "dft", "energy_above_hull_meV_per_atom": 75, "magnetic_order": "none"}, "notes_on_the_results": {"notes": ["The electrons' response keeps r²SCAN's own gap, which is about 1.6 eV on its k-mesh, though a mesh can miss the band edges. The cell is clamped, as above its acoustic resonances, so the part that a piezoelectric strain adds is left out.", "The product n³r is largest for about the same light and field as r.", "The ratio of n³r to the clamped permittivity along the field is largest for about the same light and field as r."]}, "run_times": {"this_property": ["r²SCAN DFPT Raman tensors and χ⁽²⁾ with their ground state (8 atoms, 6×6×6 k-mesh, 11×11×11 k-mesh for the density and further k-points of its own for the field's response): 68 s on 16 vCPUs (AMD EPYC).", "r²SCAN DFPT Γ-point phonons, permittivity and Born charges with their ground state (8 atoms, 200 k-points, 11×11×11 k-mesh for the density and further k-points of its own for the field's response): 18 s on 16 vCPUs (AMD EPYC).", "Together these used 23 vCPU-minutes."]}}